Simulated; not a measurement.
{"formula": "HfCrIn5", "space_group": "P4/mmm", "property": "altermagnetism and spin splitting", "method": {"name": "r²SCAN", "program": "dft", "known_error": "Its classing of a given order agreed with a second analysis for all 137 antiferromagnets in our tests, so it is as sure as the calculated order and structure."}, "notes": ["The values leave out spin–orbit coupling.", "The remaining notes are on the crystal's structure and ground state.", "r²SCAN puts the magnetic metals Cr, Fe and Co too low in energy beside many of their compounds, so one that has been made can seem unstable, most of all where that element is among its competing phases.", "r²SCAN can give a metal moments that are too large, or that the real one lacks, and can choose the wrong order."], "caution": "The crystal's structure or ground state is in some doubt; see the notes after the results.", "structure": {"cell": {"a": 4.514, "c": 7.661}, "sites": [["Hf", "1a", 0, 0, 0], ["Cr", "1b", 0, 0, 0.5], ["In", "1c", 0.5, 0.5, 0], ["In", "4i", 0, 0.5, 0.2881]], "relaxed_in": "r²SCAN", "starting_structure": "a guess, made by putting other elements into a known structure and scaling its cell"}, "values": {"is_altermagnet": false, "largest_spin_moment_within_a_sphere_μB": 3.44}, "ground_state": {"method": "r²SCAN", "program": "dft", "energy_above_hull_meV_per_atom": 85, "magnetic_order": "antiferromagnetic", "kind_of_order_is_decided_in_this_method": false}, "notes_on_the_results": {"notes": ["In the calculated order, spins are parallel out to 6.38 Å, and opposed in all of the Cr–Cr pairs at 7.66 Å and in all at 8.89 Å. The real crystal's pattern can be another.", "It isn't an altermagnet, since a translation takes one spin's atoms to the other's, which makes the two spins' bands the same at every k-point. None of the orders that were searched is one.", "The remaining notes are on the crystal's structure and ground state.", "The magnetic order is undecided, since the lowest states are too close to rank with confidence.", "Against the structure on which the magnetic orders were first compared, the lowest one's relaxation strains the crystal by up to 3.7%."]}}